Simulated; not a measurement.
{"title": "A matched pair for the selective deposition of W: WCl₅, with no inhibitor, on Cu(111) and on SiO₂", "precursor": "WCl₅ [tungsten pentachloride]", "co-reactant": "H₂ [hydrogen]", "series": ["Selective deposition: WCl₅ [tungsten pentachloride], with no inhibitor, on two surfaces. The first is each member in turn, and the second is amorphous SiO₂ with 4.1 OH per nm²", "Selective deposition: each precursor, with no inhibitor, on two surfaces. The first is bare Cu(111), and the second is amorphous SiO₂ with 4.1 OH per nm²"], "method": "Plane-wave PAW DFT, on periodic slabs. Learned potentials quenched any glass and proposed the poses and paths, and r²SCAN+rVV10 refined the lowest, so it gives the structures, bond lengths and charges. The other functionals' energies are single points on those structures, with hybrids only where the slab has a gap. A lower pose or path may exist, and only a few sorts of first reaction were searched.", "known_errors": "Such calculations failed our test of whether they predict a measured selectivity. A kinetic rule, which we fixed beforehand, turned their energies into a call of growth on one surface, on the other, or with no selectivity. It was right for 22 of 50 published cases (44%), where always saying “no selectivity” is right for 25. Of the 25 selective cases it got 6 and had 3 backwards, and it called 9 of the other 25 selective. Where all the functionals agreed it was right for 19 of 38. On 24 further cases it got 11, as does that same guess. This tests the slabs, the energies and that rule together, and says nothing of any one energy's accuracy. The simpler comparisons of rates that are given here weren't tested themselves, and neither they nor the methods' agreement should be read as a forecast of whether or where a film grows. Each surface is one small, ideal patch, which is taken to stay as it is. A rate is that of the most reactive site that was found, however scarce, so a face with few such sites can seem as reactive as one with many. Steps, grain boundaries, dirt, later reactions, the precursor's decomposition in the gas and the growth of nuclei are left out, so a ratio of first steps' rates isn't a film's selectivity. This method's transition states missed our check against measurements: r²SCAN+rVV10 put 18 of 19, mostly of small molecules on silicon and metals, lower against the gas than experiments do, and was off by 0.38 eV on average (76% of their mean size, or 3.7 decades in a rate at 250 °C), and rev-vdW-DF2 by 0.30 eV (59%). A second check judged r²SCAN+rVV10's mean errors by pass marks that we fixed beforehand. Its measurements are mostly of small molecules, and its desorptions mostly of weakly bound ones, near 200 K. The 55 free-energy barriers to desorption from metals were 22% off, mostly too high, which passes, but is no better than guessing one value for all (rev-vdW-DF2 was 30% off, mostly too low, and misses). Without Au and Ag r²SCAN+rVV10's error is 32%, which would miss. The 31 on bare oxides and graphite were 18% off, which passes (rev-vdW-DF2 was 29% off, and misses). The 20 prefactors of desorption were 1.5 decades off, mostly too high, which only just passes, but is no better than guessing one value for all. The 16 free-energy barriers to a first reaction on metals were 26% off, mostly too low, which misses (rev-vdW-DF2 was 26% off, mostly too low, and misses). The 14 free-energy barriers to a layer's decomposition on metals were 51% off, mostly too high, which misses, and is no better than guessing one value for all (rev-vdW-DF2 was 50% off, and misses). The worst was four times too high, in a perfect layer that left its fragments no free site, and 3 more layers gave no value. The 10 chances that a precursor reacts at a collision were 4.2 decades off, too high in 8, which misses, and is no better than guessing one value for all (rev-vdW-DF2 was 4.0 decades off, too high in 8, and misses). About half of those references are our estimates from the dose that saturates a face, whereas the calculation is for its best site. The 12 chances that H₂ or CH₄ reacts at a collision with a metal were 1.6 decades off, too high in 12, which passes (rev-vdW-DF2 was 1.0 decades off, too high in 10, and passes). The 43 full layers' densities were 27% off, which misses. On metals the outcome was right for 42 of 43 molecules that react on heating, and 18 of 27 that leave whole, which misses. Another 5 of its slowest cases hadn't ended. No rate was checked for a precursor of Mo, Ru or Hf, on a native oxide, or for any precursor on a layer. The SiO₂ slab isn't in its lowest form. The values here count from the slab as it was prepared, unless they say otherwise.", "definitions": "Energies are electronic ones, in eV, with no zero-point term. A binding energy, a top and a reaction energy count from the surface and the molecule apart, and are negative where they lie lower. A reaction's top is its highest saddle, or what stands in for one, and its products may lie higher still. Its barrier is that top above the whole molecule's bound state, as it's given. No barrier was searched between that state and the gas or a path's start, so the desorption barrier is taken as the binding's size. A reaction's values are those of the site where its path was followed, and its product may lie lower at another. A table of the fastest reaction's rates takes each method's own fastest at each temperature. A star marks what is bound to the surface, and ·H a molecule or ligand that has taken up a hydrogen.", "rates": {"about": "Rates are by transition-state theory, from each named method's energies on r²SCAN+rVV10's structures, with a value for each temperature. The spread is the range of the methods' logarithms. rev-vdW-DF2 and optB88-vdW are close kin, so their agreement shows little. Gases are ideal, with their translation, rigid rotation, symmetry number and spin. Calculated vibrations are r²SCAN+rVV10's harmonic ones, of the whole molecule and of the surface's light atoms that it engages. A small imaginary one counts as real, and any under 50 cm⁻¹ is raised to that. Estimated vibrations come from a rule of ours, which turns a gas's rigid motions into soft vibrations and is fitted to calculated ones, so their prefactors are only typical ones. On 919 calculated states, most of them outside that fit, it misses the free energy's thermal part by 12% on average (about 13-fold in a rate at 280 °C), and by far more with bulky ligands, so it's shifted to match a like calculated state where there is one. Every site is taken to cover 0.2 nm², to match the calculated one, to ignore its neighbours and to trap each molecule that strikes it while it's empty. Desorption follows from that by detailed balance. “At once” marks a constant over kT/h, about 10¹³ s⁻¹, where this theory fails and no spread is given. A reaction's rate is how fast an unreacted site is converted for good, if that were its only reaction. A product can fall back until its by-product leaves, or until a further step uses it up, which is assumed to take a second. Only the time that a site spends unreacted is counted, so a rate can exceed that step's. An H atom that splits off an arriving molecule on a metal is assumed not to return. The rate includes the wait for a molecule, so it can't exceed the collisions, and methods that all reach that limit may still differ on the barrier. Tunnelling, other conformers and a weakly bound molecule's free gliding are left out, so the spread isn't the whole error. These are single steps on an ideal face, and not rates of growth.", "celsius": [250, 400, 550], "pressures_Pa": {"precursor": 10, "co-reactant": 100}}, "surfaces": {"Cu(111)": {"is": "bare Cu(111)", "work_function_eV": {"r²SCAN+rVV10": 4.93}}, "SiO₂": {"is": "amorphous SiO₂ with 4.1 OH per nm²", "note": "This is one patch of 1.5 nm² of one glass, whose sites differ from each other and from other patches'. It has strained small rings, and hollows about 5 Å deep.", "slab's_band_edges_from_the_vacuum_eV": {"r²SCAN+rVV10": {"highest_filled": -8.15, "lowest_empty": -1.93}, "HSE06-D3(BJ)": {"highest_filled": -9.09, "lowest_empty": -1.75}}}}, "precursor_on_the_clean_surfaces": {"Cu(111)": {"cell": "0.88 nm², 64 atoms before the gas, 4×4 k-points and 510 eV", "whole_molecule": {"held_by": "3 bonds between its W and the face's Cu and 6 bonds between its Cl and the face's Cu", "shortest_distances_Å": {"its W to the face's Cu": 2.53, "its Cl to the face's Cu": 2.35}, "its_most_stretched_bond": "W–Cl, by 13%", "bader_charge_of_the_bound_molecule_e": -1.04, "binding_energy_eV": {"r²SCAN+rVV10": -2.83, "rev-vdW-DF2": -1.92, "optB88-vdW": -1.93, "spread": "0.91 eV (32%)"}, "vibrations": "calculated", "desorption": {"log10_prefactor_per_second_at_400_C": 17.3, "log10_rate_constant_per_second": {"r²SCAN+rVV10": [-8.6, -2.8, 0.9], "rev-vdW-DF2": [0.1, 4.0, 6.4], "optB88-vdW": [0.0, 3.9, 6.3], "spread": [8.7, 6.8, 5.5]}}}, "fastest_reaction_by_r²SCAN+rVV10_at_400_C": {"equation": "WCl₅ → WCl₄* + Cl*", "doubts": ["Some of these results are doubtful; see the notes after them."], "sort": "scission of its W–Cl bond", "lengths_at_its_top_Å": {"W–Cl, parting": 3.2}, "bader_charge_of_the_gas's_atoms_at_its_end_e": -1.31, "barrier_eV": {"r²SCAN+rVV10": 0.23, "rev-vdW-DF2": 0.25, "optB88-vdW": 0.24, "spread": "0.02 eV (9%)"}, "reaction_energy_eV": {"r²SCAN+rVV10": -3.07, "rev-vdW-DF2": -2.16, "optB88-vdW": -2.16, "spread": "0.91 eV (30%)"}, "vibrations": "calculated", "log10_prefactor_per_second_at_400_C": 12.7, "notes_on_the_results": {"doubts": ["By r²SCAN+rVV10 at 400 °C its product mostly falls back, so its rate rests on the assumed further step, and would be higher if that is quicker, as when its parts move apart on the metal or one of them desorbs."]}}, "log10_rate_of_the_fastest_reaction_per_site_per_second": {"r²SCAN+rVV10": [2.4, 1.9, 1.6], "rev-vdW-DF2": [2.4, 1.6, -0.9], "optB88-vdW": [2.3, 1.6, -0.9], "spread": [0.1, 0.3, 2.5]}}, "SiO₂": {"cell": "1.45 nm², 101 atoms before the gas, 1×1 k-points and 540 eV", "whole_molecule": {"held_by": "1 bond between its W and the face's O and 3 hydrogen bonds between its Cl and the face's H", "shortest_distances_Å": {"its W to the face's O": 2.2, "its Cl to the face's H": 2.15}, "its_most_stretched_bond": "W–Cl, by 5%", "bader_charge_of_the_bound_molecule_e": -0.04, "binding_energy_eV": {"r²SCAN+rVV10": -1.17, "rev-vdW-DF2": -0.98, "optB88-vdW": -1.15, "HSE06-D3(BJ)": -1.2, "spread": "0.22 eV (19%)"}, "vibrations": "calculated", "desorption": {"log10_prefactor_per_second_at_400_C": 17.8, "log10_rate_constant_per_second": {"r²SCAN+rVV10": [7.5, 9.8, 11.3], "rev-vdW-DF2": [9.3, 11.2, 12.4], "optB88-vdW": [7.7, 10.0, 11.4], "HSE06-D3(BJ)": [7.2, 9.6, 11.0], "spread": [2.1, 1.6, 1.4]}}}, "fastest_reaction_by_r²SCAN+rVV10_at_400_C": {"equation": "O–H* + WCl₅ → O–WCl₄* + HCl", "doubts": ["Some of these results are doubtful; see the notes after them."], "sort": "exchange of its Cl with the face's O–H", "lengths_at_its_top_Å": {"O–H, parting": 2.39, "H–Cl, forming": 1.3, "W–O, forming": 1.86}, "barrier_eV": {"r²SCAN+rVV10": 0.62, "rev-vdW-DF2": 0.63, "optB88-vdW": 0.6, "HSE06-D3(BJ)": 0.64, "spread": "0.04 eV (6%)"}, "reaction_energy_with_the_by_product_in_the_gas_eV": {"r²SCAN+rVV10": -0.64, "rev-vdW-DF2": -0.42, "optB88-vdW": -0.58, "HSE06-D3(BJ)": -0.64, "spread": "0.22 eV (34%)"}, "the_same_with_the_product_settled_to_a_lower_form_which_the_rates_do_not_use_eV": {"r²SCAN+rVV10": -0.91, "rev-vdW-DF2": -0.72, "optB88-vdW": -0.87, "HSE06-D3(BJ)": -0.96, "spread": "0.24 eV (26%)"}, "desorption_barrier_of_the_by_product_eV": "The products lie under 0.1 eV higher apart than where the path ended, which may be a strained state.", "vibrations": "calculated", "log10_prefactor_per_second_at_400_C": 13.7, "notes_on_the_results": {"doubts": ["Another proposed path, which might be lower, came to nothing in DFT.", "Its saddle is very loose, or another motion's."]}}, "log10_rate_of_the_fastest_reaction_per_site_per_second": {"r²SCAN+rVV10": [4.0, 3.4, 2.8], "rev-vdW-DF2": [2.7, 2.1, 1.7], "optB88-vdW": [4.0, 3.3, 2.8], "HSE06-D3(BJ)": [4.0, 3.4, 2.9], "spread": [1.3, 1.3, 1.2]}, "other_reactions": [{"equation": "WCl₅ → WCl₄* + Cl*", "r²SCAN+rVV10": {"reaction_energy_eV": -1.25}}]}}, "co_reactant_on_the_clean_surface": {"Cu(111)": {"cell": "0.88 nm², 64 atoms before the gas, 4×4 k-points and 510 eV", "whole_molecule": {"held_by": "no bond or hydrogen bond, going by distances", "shortest_distances_Å": {"its H to the face's Cu": 2.99}, "bader_charge_of_the_bound_molecule_e": -0.01, "binding_energy_eV": {"r²SCAN+rVV10": -0.04, "rev-vdW-DF2": -0.04, "optB88-vdW": -0.06, "spread": "0.02 eV"}, "vibrations": "calculated", "desorption": {"log10_prefactor_per_second_at_400_C": 11.2, "log10_rate_constant_per_second": {"r²SCAN+rVV10": [11.8, 11.7, 11.6], "rev-vdW-DF2": [11.9, 11.7, 11.6], "optB88-vdW": [11.7, 11.6, 11.5], "spread": [0.2, 0.1, 0.1]}}}, "fastest_reaction_by_r²SCAN+rVV10_at_400_C": {"equation": "H₂ → H* + H*", "doubts": ["Some of these results are doubtful; see the notes after them."], "sort": "scission of its H–H bond", "lengths_at_its_top_Å": {"H–H, parting": 0.91}, "bader_charge_of_the_gas's_atoms_at_its_end_e": -0.6, "barrier_eV": {"r²SCAN+rVV10": 0.37, "rev-vdW-DF2": 0.57, "optB88-vdW": 0.68, "spread": "0.31 eV (84%)"}, "top_eV": {"r²SCAN+rVV10": 0.33, "rev-vdW-DF2": 0.53, "optB88-vdW": 0.62, "spread": "0.29 eV (88%)"}, "reaction_energy_eV": {"r²SCAN+rVV10": -0.73, "rev-vdW-DF2": -0.38, "optB88-vdW": -0.28, "spread": "0.45 eV (62%)"}, "vibrations": "calculated", "log10_prefactor_per_second_at_400_C": 9.6, "notes_on_the_results": {"doubts": ["By r²SCAN+rVV10 at 400 °C its H could return within a second, so its rate holds only if that H is carried off.", "Its reaction energy is that of a lower form of the product, to which no way was calculated."]}}, "log10_rate_of_the_fastest_reaction_per_site_per_second": {"r²SCAN+rVV10": [1.4, 2.0, 2.4], "rev-vdW-DF2": [-0.6, 0.5, 1.2], "optB88-vdW": [-1.5, -0.2, 0.6], "spread": [2.9, 2.2, 1.8]}}}, "co_reactant_on_what_the_precursor_leaves_at_250_C": {"SiO₂": {"the_fragment": "It's the product of O–H* + WCl₅ → O–WCl₄* + HCl. The fragment is taken as given. By r²SCAN+rVV10 at 250 °C and 10 Pa it forms at 10^4.0 s⁻¹ for each site. That first reaction has doubts of its own. An atom that is called the face's may be the fragment's.", "cell": "1.45 nm², 105 atoms before the gas, 1×1 k-points and 540 eV", "whole_molecule": {"held_by": "no bond or hydrogen bond, going by distances", "shortest_distances_Å": {"its H to the face's Cl": 3.14}, "bader_charge_of_the_bound_molecule_e": 0.0, "binding_energy_eV": {"r²SCAN+rVV10": -0.07, "rev-vdW-DF2": -0.06, "optB88-vdW": -0.09, "HSE06-D3(BJ)": -0.08, "spread": "0.03 eV"}, "vibrations": "calculated", "desorption": {"log10_prefactor_per_second_at_400_C": 12.2, "log10_rate_constant_per_second": {"r²SCAN+rVV10": [12.7, 12.6, 12.5], "rev-vdW-DF2": [12.7, 12.6, 12.6], "optB88-vdW": [12.5, 12.5, 12.4], "HSE06-D3(BJ)": [12.5, 12.5, 12.4], "spread": [0.2, 0.1, 0.2]}}}, "fastest_reaction_by_r²SCAN+rVV10_at_400_C": {"equation": "WCl₄* + H₂ → WHCl₃* + HCl", "doubts": ["Some of these results are doubtful; see the notes after them."], "sort": "transfer of its hydrogen to the fragment's Cl", "lengths_at_its_top_Å": {"H–H, parting": 0.74, "H–Cl, forming": 3.07, "W–H, forming": 4.13}, "barrier_eV": {"r²SCAN+rVV10": 1.04, "rev-vdW-DF2": 0.97, "optB88-vdW": 1.0, "HSE06-D3(BJ)": 0.99, "spread": "0.07 eV (7%)"}, "top_eV": {"r²SCAN+rVV10": 0.97, "rev-vdW-DF2": 0.91, "optB88-vdW": 0.91, "HSE06-D3(BJ)": 0.9, "spread": "0.07 eV (7%)"}, "the_same_with_the_product_settled_to_a_lower_form_which_the_rates_do_not_use_eV": {"r²SCAN+rVV10": 1.07, "rev-vdW-DF2": 1.07, "optB88-vdW": 1.12, "HSE06-D3(BJ)": 0.94, "spread": "0.18 eV (17%)"}, "vibrations": "calculated", "log10_prefactor_per_second_at_400_C": 11.4, "notes_on_the_results": {"doubts": ["Its saddle is very loose, or another motion's."]}}}}, "comparison": {"about": "These are calculated steps on ideal slabs, and no forecast of whether or where a film grows, even where the methods agree. A rule that we built on such steps called 22 of 50 published cases of selective deposition rightly (44%), where always saying “no selectivity” gets 25. What follows comes from the same states as the rates above. The precursor's uptake is how often an empty site gains it for at least a second. Where the bound molecule stays that long, every collision is assumed to count, less any that a calculated saddle before that state turns back. Otherwise it's the collisions times the chance of its likeliest reaction that leaves its central atom there. It has a range where a product can fall back or carry that atom off, or where the whole molecule, if it ignored its neighbours, would fill most sites but leaves within a second, as the further step that uses that state up takes a second or no time. Where r²SCAN+rVV10 has a by-product leave within that second, its calculated exit is the further step, and gives no range.", "log10_of_the_precursor's_uptake_on_Cu(111)_over_that_on_SiO₂": {"r²SCAN+rVV10": [0.1, 0.7, 1.1], "rev-vdW-DF2": [1.3, "-0.2 to 2.0", "-2.5 to 2.3"], "optB88-vdW": [0.1, "-1.4 to 0.7", "-3.6 to 1.2"], "spread": [1.2, 2.1, 4.7]}, "at_400_C": "By r²SCAN+rVV10, on Cu(111) the precursor binds by 2.8 eV and stays, and is assumed to be taken up at every collision, which is an upper limit, as any barrier on its way in is left out. On SiO₂ the precursor is taken up by reacting (O–H* + WCl₅ → O–WCl₄* + HCl), at about 10^3 s⁻¹. Its calculated uptake is within tenfold on the two by r²SCAN+rVV10, but left undecided between the two by rev-vdW-DF2 and optB88-vdW. It's over 1 s⁻¹ on both by all 3 methods."}, "run_times": {"about": "Measured hours of all the calculations that this pair draws on, most of which other records share. A card is a GPU.", "programs": ["dft", "dft", "PET-MAD-S 1.6.0", "simple-dftd3 1.7"], "r²SCAN+rVV10": {"core_hours": 598.04}, "rev-vdW-DF2": {"core_hours": 36.73}, "optB88-vdW": {"core_hours": 39.31}, "HSE06-D3(BJ)": {"core_hours": 46.25}, "ωB97M-V": {"core_hours": 5.72}, "searches, and other runs": {"core_hours": 94.93, "card_hours": 0.07}}}